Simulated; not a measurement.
{"formula": "LiLa2HfS5", "space_group": "Cmc2_1", "property": "relaxed structure and formation energy", "method": {"name": "r²SCAN", "program": "dft", "known_error": "On compounds other than oxides and halides in our tests, it missed measured formation enthalpies by 0.06 eV per atom and volumes by 1.6% on average. Its competing phases and elements may have used any of our builds. Put on one zero, their energies agreed within 0.13 meV per atom in nine of ten, but about one magnetic run in fifty ended in another state."}, "notes": ["A learned potential took the relaxation's first steps, and DFT finished it. No distortion of lower symmetry was looked for, except any that an order of spins or orbitals brings, so the crystal may be unstable against one.", "The values with spin–orbit coupling rest on a further run, with no atom moved. All the others leave it out.", "The hull is built from a list of measured and predicted phases of these elements, in the same method. Most of those were relaxed by a learned potential and then loosely by DFT, which in a few left the potential's cell as it was.", "In our tests the cohesive energies of 22 transition metals missed by 0.4 eV per atom on average, and a compound carries its elements' errors in proportion.", "The states at the Fermi level are averaged over about 0.1 eV.", "A label such as La1 counts that element's sites, in the structure's order.", "Our list of phases has no other structure of this formula, so none was compared."], "values": {"formation_energy_eV_per_atom": -2.125, "energy_above_hull_meV_per_atom": 41, "cohesive_energy_eV_per_atom": 5.52, "band_gap_eV": 0.0, "states_at_fermi_level_per_eV_per_atom": 0.19, "unenhanced_sommerfeld_coefficient_mJ_per_K2_per_mol_of_atoms": 0.45, "density_g_per_cm3": 5.39, "volume_Å3_per_atom": 21.33, "magnetic_order": "none", "formation_energy_with_spin_orbit_eV_per_atom": -2.124, "band_gap_with_spin_orbit_eV": 0.0, "states_at_fermi_level_with_spin_orbit_per_eV_per_atom": 0.19, "dimensions_of_bonding": 3, "is_polar": true, "nearest_neighbours_Å": {"Li–S": 2.29, "Hf–S": 2.42, "La–S": 2.89}, "neighbours": {"Li": "4 S (3 at 2.29 and 1 at 2.60 Å) [LiS₄, with angles of 88, 99 and 119°]", "La1": "8 S at 2.89 to 3.25 Å and 1 Hf at 3.61 Å", "La2": "8 S at 2.91 to 3.17 Å", "Hf": "6 S (1 at 2.42, 1 at 2.60 and 4 at 2.63 Å), 2 Li at 3.24 Å and 1 La at 3.61 Å [HfS₆ octahedron, angles 83 to 97°]", "S1": "1 Li at 2.29 Å and 4 La (2 at 2.89 and 2 at 2.91 Å)", "S2": "1 Hf at 2.60 Å and 4 La (2 at 3.03 and 2 at 3.07 Å)", "S3": "1 Li at 2.60 Å, 2 Hf at 2.63 Å and 3 La (1 at 3.05 and 2 at 3.12 Å)", "S4": "2 Hf at 2.63 Å (97° apart) and 3 La (1 at 2.94 and 2 at 2.95 Å)", "S5": "2 Li at 2.29 Å, 1 Hf at 2.42 Å and 2 La at 3.17 and 3.25 Å"}, "shortest_distances_of_other_pairs_Å": {"Li–La": 3.82, "Li–Li": 3.94, "La–La": 3.94, "Hf–Hf": 3.94}, "lowest_mixture_of_other_formulas": [{"formula": "La2S3", "space_group": "Pnma", "share_of_atoms": 0.556, "formation_energy_eV_per_atom": -2.517, "structure_is_from": "the Materials Project"}, {"formula": "Li2HfS3", "space_group": "C2/m", "share_of_atoms": 0.333, "formation_energy_eV_per_atom": -1.739, "structure_is_from": "Alexandria"}, {"formula": "HfS", "space_group": "P-6m2", "share_of_atoms": 0.111, "formation_energy_eV_per_atom": -1.689, "structure_is_from": "the Materials Project"}], "energy_above_that_mixture_meV_per_atom": 41}, "structure": {"cell": {"a": 3.942, "b": 16.541, "c": 11.778}, "sites": [["Li", "4a", 0, 0.0463, 0], ["La", "4a", 0, 0.3696, 0.149], ["La", "4a", 0, 0.3887, 0.7625], ["Hf", "4a", 0, 0.3036, 0.4414], ["S", "4a", 0, 0.0044, 0.6811], ["S", "4a", 0, 0.1466, 0.451], ["S", "4a", 0, 0.1904, 0.0892], ["S", "4a", 0, 0.2124, 0.7949], ["S", "4a", 0, 0.4475, 0.4021]], "relaxed_in": "r²SCAN", "before_relaxation": {"source": "a calculated one from the Alexandria database", "space_group": "Cmc2_1", "cell": {"a": 3.928, "b": 16.567, "c": 11.804}, "sites": [["Li", "4a", 0, 0.0484, 0], ["La", "4a", 0, 0.3698, 0.1475], ["La", "4a", 0, 0.3897, 0.7634], ["Hf", "4a", 0, 0.303, 0.44], ["S", "4a", 0, 0.0047, 0.6805], ["S", "4a", 0, 0.146, 0.4507], ["S", "4a", 0, 0.1901, 0.0885], ["S", "4a", 0, 0.2134, 0.7932], ["S", "4a", 0, 0.4467, 0.3985]]}}, "notes_on_the_results": {"notes": ["Through its 4 S, Li shares edges with 2 La and 2 Hf, and corners with 2 Li (Li–S–Li 119°) and 7 La. Through its 8 S, La1 shares faces with 3 La and 1 Hf, edges with 3 La and 2 Hf, and corners with 5 Li, 4 La and 2 Hf. Through its 8 S, La2 shares faces with 3 La, edges with 2 Li, 3 La and 3 Hf, and corners with 2 Li, 4 La and 3 Hf. Through its 6 S, Hf shares a face with 1 La, edges with 2 Li, 5 La and 2 Hf, and corners with 5 La.", "The formation energy is relative to bcc Li, double hcp La, hcp Hf and orthorhombic S₈.", "No lower state came from starting with parallel or opposed spins.", "Its electrons could fill whole bands, but these overlap the next by at least 1.44 eV."]}, "run_times": {"relaxation_and_ground_state": ["The learned potential PET-MAD, first guess at the structure, which DFT may not use (18 atoms): 17 s on 4 vCPUs (AMD EPYC).", "r²SCAN single point, 2 runs (18 atoms): 21 s (24 k-points, spin-polarised) and 48 s (120 k-points, light settings) on 4 vCPUs.", "r²SCAN single point, 9 runs: from 13 s (18 atoms, 144 k-points, light settings) to 56 s (36 atoms, 72 k-points, spin-polarised, light settings) on 16 vCPUs (Intel Xeon), summing to 4.7 min.", "r²SCAN relaxation (18 atoms, 120 k-points, 7 steps): 53 s on 16 vCPUs (Intel Xeon).", "r²SCAN single point with band energies (18 atoms, 120 k-points, bands at 133 k-points): 51 s on 16 vCPUs (Intel Xeon).", "r²SCAN single point with density of states (18 atoms, 81 k-points, 648-point k-mesh for the density of states): 54 s on 16 vCPUs (Intel Xeon).", "r²SCAN+SOC single point with density of states (18 atoms, 81 k-points, 648-point k-mesh for the density of states): 2.2 min on 16 vCPUs (Intel Xeon).", "Together these used 2.6 vCPU-hours."]}}